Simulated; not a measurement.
{"material": "amorphous SiO₂/largely crystalline HfO₂ with an oxide layer of 50% In and 50% Ti", "family": "dipole layers between amorphous silica and largely crystalline hafnia", "design": {"dopant": "In", "codopant": "Ti", "share": 50}, "added_cations_1e14_per_cm2": {"In": 3.63, "Ti": 3.63}, "method": "Learned potentials made this structure. NEP89 quenched the two films, and PET-MAD relaxed them, and then, with every mass set to 25 u, melted the middle of the stack at 5000 K, held it at 3200 K for 4.5 ps, cooled it to 1400 K in 9 ps and then to 100 K, and relaxed it. r²SCAN at 500 eV (PAW, Γ point, dipole correction) then relaxed it for up to 12 steps, towards 0.12 eV/Å. Atoms tagged 0 stayed where the potentials put them, and those tagged 2 moved as one body. The undoped stacks' and crystalline oxides' values were calculated beforehand in the DFT code, with the same PAW files. A threshold shift is the vacuum step of a blank, which is the same stack with a layer of HfO₂, less this stack's.", "check_against_measurements": "This method missed its check: for six elements, differences between mean shifts were 0.32 V off, where 0.25 was allowed and predicting no change gives 0.44. That supports a large change's direction, and not its size. The other quantities are unchecked. No measured shift was compared for In. Measured with Ti alone, in other stacks: about +0.25 V for 1 nm of its oxide (Maeng et al., Applied Physics Letters 96, 082905, 2010).", "limits": "There is no silicon channel, gate metal or fixed charge, and the layer was put at the interface by hand. The potentials have no explicit long-range electrostatics. PET-MAD's energies favour large dipoles more than r²SCAN's do, so it probably exaggerates differences between layers. The slab's free faces can set its gap. The melt's height is fixed by an assumed volume for each oxide, which the added thickness mostly repeats.", "note": "This is one small glass. Its step scatters from glass to glass by 0.6 to 1.2 V, depending on the layer, so only the mean of many is a prediction. A state's shares are as the DFT code divides it among the atoms, and another division would give other shares.", "zero_of_the_shifts": "The blank only adds HfO₂ to HfO₂, which should shift nothing, yet its vacuum step lies 0.26 ± 0.05 V from that of the stack with no layer, for an unknown cause. So the zero of these shifts is unsure by about that much, and those from the blank were mostly more negative than the measured ones. This layer's mean shift is negative from the blank and positive from the stack with no layer, so the calculation doesn't show which way it moves a threshold.", "threshold_shift_of_all_cells_V": {"mean": -0.048, "standard_error": 0.059, "cells": 126, "mean_from_the_stack_with_no_layer": 0.223}, "r2SCAN": {"vacuum_step_hafnia_less_silica_eV": -2.011, "slab_gap_eV": 2.827, "highest_filled_state_shares": {"Si": 0.03, "O": 0.94, "Hf": 0.0, "In": 0.01, "Ti": 0.01}, "lowest_empty_state_shares": {"Si": 0.01, "O": 0.48, "Hf": 0.04, "In": 0.39, "Ti": 0.08}, "threshold_shift_V": -0.071, "largest_force_left_eV_per_angstrom": 0.077, "dopants": {"In": {"effective_coordination_number": 4.58, "oxygen_bond_angstrom": 2.11, "share_of_its_oxygens_on_Si": 0.4, "share_of_its_oxygens_on_Hf": 0.6}, "Ti": {"effective_coordination_number": 4.68, "oxygen_bond_angstrom": 1.891, "share_of_its_oxygens_on_Si": 0.29, "share_of_its_oxygens_on_Hf": 0.53}}, "Si_O_Si_bridges": 42, "oxygens_on_one_Si": 12, "O_O_bonds": 0}, "structure_from_the_learned_potentials": {"cell_angstrom": [10.5, 10.5, 29.0], "elements": "Si Si Si O O Si O Si O O O O O Si O Si O Si O O O Si O O Si O O O O O Si Si Si O Si Si O Si O O O O Si O Si O O O O O Si Si O O O Si Si O O O Si O O Si O O O O O O O O Hf O O O Hf O O O O O O O O O O O Hf Hf O O O O Hf O Hf Hf Hf Hf Hf O O O O Hf O Hf O Hf Hf O O O O Hf O O Hf O Hf Hf Hf O O Hf Hf O Hf Hf O O O O Hf O O O O O O O O O In O O O O O O O O O O O In Ti Ti O Ti O O In Ti In", "tags": "1000001001111010101000100000111111001100000110100011111111101111011010001222122122122221111112211121212112121222112111222112211122122121112212211111111111111111111111", "positions_angstrom": [[4.848, 3.865, 12.58], [4.351, 6.326, 8.882], [2.448, 8.462, 8.033], [2.838, 4.144, 6.193], [7.627, 9.33, 5.335], [5.653, 1.527, 7.783], [5.189, 0.72, 9.068], [7.677, 0.293, 6.03], [6.146, 0.677, 6.463], [8.104, 4.992, 15.643], [5.136, 3.428, 14.13], [3.945, 6.432, 10.442], [7.304, 8.693, 11.804], [7.079, 5.138, 6.136], [5.439, 0.087, 12.457], [1.261, 4.443, 6.443], [0.113, 3.24, 10.266], [0.442, 7.311, 6.384], [5.032, 8.998, 10.458], [1.574, 8.473, 6.65], [0.241, 3.421, 5.642], [9.214, 2.897, 5.958], [8.188, 5.418, 12.624], [8.537, 1.519, 5.299], [8.112, 7.9, 5.966], [5.745, 7.101, 8.724], [7.882, 7.853, 7.586], [10.353, 6.924, 7.835], [8.101, 3.674, 10.597], [9.537, 8.312, 10.333], [0.055, 7.41, 9.415], [8.944, 8.773, 11.82], [7.484, 5.005, 11.217], [2.23, 4.584, 10.447], [7.291, 6.694, 8.576], [4.309, 4.074, 6.872], [2.556, 0.597, 18.655], [4.17, 3.247, 15.45], [3.362, 9.729, 8.381], [4.557, 2.524, 7.184], [8.149, 4.062, 5.574], [8.451, 0.153, 7.448], [8.473, 1.536, 8.316], [1.868, 6.733, 12.131], [4.192, 10.157, 9.701], [7.405, 5.312, 7.727], [1.427, 8.287, 9.312], [3.285, 7.091, 7.948], [7.002, 2.208, 8.386], [9.685, 7.836, 5.531], [5.727, 9.041, 11.938], [2.896, 5.684, 11.412], [7.656, 6.22, 10.112], [4.455, 2.491, 11.835], [9.404, 2.386, 12.463], [9.274, 2.58, 10.893], [4.075, 0.966, 12.173], [8.966, 1.333, 9.854], [9.409, 10.157, 12.425], [4.376, 4.826, 8.306], [2.167, 10.467, 14.453], [5.978, 4.634, 11.721], [7.761, 6.511, 17.731], [0.818, 4.525, 9.665], [0.984, 4.418, 8.063], [3.315, 0.372, 10.859], [5.157, 7.903, 16.177], [9.368, 2.627, 7.556], [5.162, 8.171, 19.922], [7.318, 6.586, 5.401], [1.026, 5.926, 5.805], [5.529, 4.662, 5.946], [1.088, 9.985, 19.531], [3.871, 6.406, 21.878], [6.358, 1.16, 23.637], [3.871, 9.905, 21.88], [6.638, 2.833, 19.501], [6.4, 6.406, 21.681], [1.153, 6.402, 21.702], [1.548, 9.184, 13.598], [6.357, 4.657, 23.635], [3.559, 1.152, 23.698], [4.907, 2.866, 18.466], [8.798, 8.154, 23.701], [1.113, 4.652, 23.658], [6.358, 8.162, 23.631], [9.127, 2.899, 21.886], [5.008, 9.942, 17.98], [6.548, 9.88, 19.511], [4.057, 8.082, 18.208], [7.745, 8.114, 19.788], [10.288, 6.26, 18.212], [7.398, 7.374, 14.83], [6.4, 9.913, 21.677], [2.41, 6.403, 23.281], [3.092, 9.762, 15.585], [3.872, 4.621, 18.414], [8.897, 4.502, 17.511], [10.245, 1.151, 22.181], [8.731, 1.118, 17.357], [7.651, 9.904, 23.265], [2.494, 4.755, 19.852], [1.154, 9.904, 21.7], [5.243, 1.022, 19.983], [5.269, 4.698, 20.054], [2.409, 2.901, 23.281], [10.116, 10.089, 18.136], [10.242, 4.65, 22.183], [10.466, 8.169, 19.972], [7.651, 6.404, 23.268], [2.41, 9.903, 23.282], [9.127, 9.902, 21.884], [0.002, 4.648, 20.094], [7.741, 1.055, 19.316], [6.402, 2.902, 21.678], [1.066, 3.054, 19.579], [2.478, 6.361, 17.709], [0.293, 1.224, 20.158], [7.65, 2.9, 23.267], [3.558, 8.153, 23.697], [4.989, 4.655, 22.162], [6.689, 6.32, 19.585], [1.273, 6.393, 19.565], [1.155, 2.897, 21.699], [3.873, 2.904, 21.882], [9.204, 8.132, 18.247], [1.025, 2.794, 16.236], [10.318, 7.911, 16.437], [4.988, 8.157, 22.159], [4.99, 1.155, 22.161], [10.179, 2.704, 18.089], [1.114, 8.154, 23.658], [8.797, 4.65, 23.699], [9.563, 7.664, 12.915], [10.243, 8.153, 22.183], [7.594, 2.869, 17.586], [5.129, 6.322, 18.19], [1.012, 0.945, 15.011], [1.114, 1.155, 23.658], [8.8, 1.15, 23.7], [2.146, 6.975, 14.98], [9.128, 6.403, 21.889], [3.557, 4.655, 23.696], [7.784, 4.594, 19.42], [6.274, 5.998, 16.189], [0.102, 5.932, 10.09], [9.58, 2.207, 15.785], [7.654, 9.525, 17.67], [2.589, 3.402, 15.143], [3.624, 4.928, 12.638], [10.473, 6.104, 14.518], [3.097, 0.844, 13.44], [5.033, 8.041, 12.997], [2.303, 3.146, 17.884], [2.413, 8.317, 19.317], [4.324, 1.818, 16.275], [6.882, 9.16, 15.745], [0.856, 6.467, 16.334], [0.923, 7.437, 13.479], [4.667, 4.558, 16.361], [8.667, 6.194, 14.143], [8.017, 0.311, 15.462], [0.253, 4.634, 16.453], [3.8, 8.114, 14.564], [4.158, 1.16, 18.047], [9.44, 1.022, 13.962]]}, "structure_after_r2SCAN": {"cell_angstrom": [10.5, 10.5, 29.0], "elements": "Si Si Si O O Si O Si O O O O O Si O Si O Si O O O Si O O Si O O O O O Si Si Si O Si Si O Si O O O O Si O Si O O O O O Si Si O O O Si Si O O O Si O O Si O O O O O O O O Hf O O O Hf O O O O O O O O O O O Hf Hf O O O O Hf O Hf Hf Hf Hf Hf O O O O Hf O Hf O Hf Hf O O O O Hf O O Hf O Hf Hf Hf O O Hf Hf O Hf Hf O O O O Hf O O O O O O O O O In O O O O O O O O O O O In Ti Ti O Ti O O In Ti In", "tags": "1000001001111010101000100000111111001100000110100011111111101111011010001222122122122221111112211121212112121222112111222112211122122121112212211111111111111111111111", "positions_angstrom": [[5.01, 3.844, 12.408], [4.351, 6.326, 8.882], [2.448, 8.462, 8.033], [2.838, 4.144, 6.193], [7.627, 9.33, 5.335], [5.653, 1.527, 7.783], [5.173, 0.753, 9.075], [7.677, 0.293, 6.03], [6.146, 0.677, 6.463], [8.378, 5.036, 15.437], [5.442, 3.407, 13.914], [4.021, 6.459, 10.446], [7.505, 8.851, 11.737], [7.079, 5.138, 6.136], [5.603, 0.127, 12.361], [1.261, 4.443, 6.443], [0.259, 3.176, 10.277], [0.442, 7.311, 6.384], [5.178, 9.017, 10.377], [1.574, 8.473, 6.65], [0.241, 3.421, 5.642], [9.214, 2.897, 5.958], [8.33, 5.425, 12.496], [8.537, 1.519, 5.299], [8.112, 7.9, 5.966], [5.745, 7.101, 8.724], [7.882, 7.853, 7.586], [10.353, 6.924, 7.835], [8.275, 3.776, 10.386], [9.606, 8.341, 10.244], [0.104, 7.376, 9.395], [9.134, 8.868, 11.724], [7.614, 5.036, 11.096], [2.315, 4.584, 10.404], [7.291, 6.694, 8.576], [4.309, 4.074, 6.872], [2.956, 0.665, 18.42], [4.5, 3.26, 15.241], [3.362, 9.729, 8.381], [4.557, 2.524, 7.184], [8.149, 4.062, 5.574], [8.451, 0.153, 7.448], [8.473, 1.536, 8.316], [1.987, 6.739, 12.039], [4.232, 10.132, 9.679], [7.405, 5.312, 7.727], [1.471, 8.252, 9.326], [3.285, 7.091, 7.948], [7.002, 2.208, 8.386], [9.685, 7.836, 5.531], [5.916, 9.098, 11.826], [2.998, 5.655, 11.377], [7.742, 6.316, 10.088], [4.542, 2.483, 11.683], [9.315, 2.476, 12.386], [9.337, 2.612, 10.806], [4.214, 0.966, 12.108], [8.992, 1.332, 9.839], [9.726, 10.222, 12.296], [4.376, 4.826, 8.306], [2.415, 10.468, 14.425], [6.109, 4.615, 11.529], [8.108, 6.606, 17.478], [0.88, 4.506, 9.662], [0.984, 4.418, 8.063], [3.376, 0.283, 10.892], [5.441, 7.973, 15.954], [9.368, 2.627, 7.556], [5.575, 8.237, 19.648], [7.318, 6.586, 5.401], [1.026, 5.926, 5.805], [5.529, 4.662, 5.946], [1.476, 10.051, 19.26], [4.315, 6.48, 21.608], [6.802, 1.233, 23.368], [4.315, 9.979, 21.61], [7.011, 2.911, 19.238], [6.844, 6.48, 21.411], [1.597, 6.476, 21.432], [1.835, 9.218, 13.512], [6.801, 4.731, 23.365], [4.003, 1.226, 23.428], [5.25, 2.93, 18.247], [9.242, 8.227, 23.431], [1.557, 4.726, 23.388], [6.802, 8.236, 23.361], [9.572, 2.973, 21.616], [5.43, 10.006, 17.717], [6.966, 9.936, 19.259], [4.429, 8.174, 17.945], [8.159, 8.186, 19.552], [10.645, 6.341, 17.962], [7.698, 7.454, 14.666], [6.844, 9.986, 21.407], [2.854, 6.477, 23.011], [3.316, 9.726, 15.559], [4.226, 4.688, 18.176], [9.221, 4.525, 17.243], [10.689, 1.224, 21.911], [9.081, 1.162, 17.133], [8.095, 9.978, 22.996], [2.883, 4.827, 19.624], [1.599, 9.978, 21.43], [5.654, 1.082, 19.722], [5.682, 4.774, 19.786], [2.854, 2.975, 23.011], [10.503, 10.147, 17.867], [10.686, 4.724, 21.914], [10.871, 8.24, 19.705], [8.095, 6.477, 22.998], [2.854, 9.977, 23.012], [9.571, 9.975, 21.614], [0.394, 4.72, 19.822], [8.136, 1.122, 19.077], [6.846, 2.976, 21.408], [1.439, 3.121, 19.317], [2.826, 6.409, 17.474], [0.69, 1.286, 19.892], [8.094, 2.974, 22.997], [4.002, 8.227, 23.427], [5.433, 4.729, 21.892], [7.076, 6.405, 19.312], [1.655, 6.464, 19.294], [1.599, 2.971, 21.429], [4.317, 2.978, 21.612], [9.584, 8.199, 17.982], [1.348, 2.834, 16.026], [10.65, 7.975, 16.154], [5.432, 8.231, 21.89], [5.434, 1.229, 21.891], [10.526, 2.735, 17.858], [1.558, 8.228, 23.388], [9.241, 4.724, 23.429], [9.746, 7.733, 12.8], [10.688, 8.227, 21.913], [7.92, 2.914, 17.349], [5.48, 6.39, 17.931], [1.254, 0.937, 14.97], [1.558, 1.228, 23.388], [9.244, 1.223, 23.43], [2.422, 6.943, 14.771], [9.572, 6.476, 21.619], [4.001, 4.728, 23.426], [8.17, 4.665, 19.142], [6.571, 6.071, 15.962], [0.149, 5.907, 10.098], [9.858, 2.336, 15.572], [8.036, 9.581, 17.426], [2.916, 3.382, 14.934], [3.782, 4.897, 12.563], [10.712, 6.12, 14.328], [3.35, 0.876, 13.454], [5.296, 8.05, 12.883], [2.648, 3.225, 17.639], [2.802, 8.39, 19.06], [4.705, 1.843, 16.058], [7.135, 9.244, 15.541], [1.165, 6.492, 16.122], [1.102, 7.509, 13.366], [4.984, 4.592, 16.123], [8.909, 6.243, 13.956], [8.271, 0.399, 15.277], [0.581, 4.675, 16.241], [4.016, 8.144, 14.392], [4.563, 1.207, 17.82], [9.653, 1.107, 13.811]]}, "run_times": ["melt and quench of 2 cells with the learned potential PET-MAD, 64 runs (166 atoms): 2,006 to 6,057 s each on 4 vCPUs (AMD EPYC, Intel Xeon).", "r²SCAN relaxation, 127 runs (166 atoms): 87 to 971 s each on 16 vCPUs (AMD EPYC, Intel Xeon).", "HSE06 single point, 4 runs (166 atoms): 554 to 1,938 s each on 16 vCPUs (AMD EPYC, Intel Xeon)."]}